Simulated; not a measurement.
{"formula": "La3InTe6", "space_group": "Cmc2_1", "property": "surface energy and band edges", "of": {"face": "(0 1 0)", "termination": "2 Te, with Te at 0.13 Å beneath it as cut"}, "method": {"name": "r²SCAN+rVV10 on a slab, with HSE06 for the band edges that are marked so", "program": "dft", "known_error": "In our tests on ten faces, ionisation energies were on average 0.4 eV off in HSE06 and 0.8 in r²SCAN, and up to 1.1 and 1.7 too low (MgO), and seven faces' affinities 0.3 and 0.4 eV off on average, and up to 0.9 and 1.2; the surface energy is untested."}, "notes": ["The cut breaks 6.3 La–Te (3.37 to 3.49 Å) and 4.2 In–Te (2.80 Å) bonds per nm², for the two new faces together.", "The slab is bare and stoichiometric. A learned potential (PET-OMat) chose its cut and starting positions, from which r²SCAN+rVV10 relaxed it, with its middle held. A reconstruction may have been missed.", "The remaining notes are on the crystal's structure and ground state.", "Without spin–orbit coupling, a narrow gap in r²SCAN+rVV10 of a compound of Sb, Te, Hg or Tl can be too wide as well as too narrow.", "With spin–orbit coupling a gap in r²SCAN+rVV10 is usually too narrow, so it needn't be nearer the real one than the gap without."], "caution": "Some of these results are doubtful; see the notes after them.", "structure": {"cell": {"a": 12.537, "b": 15.445, "c": 7.562}, "sites": [["La", "4a", 0, 0.0958, 0], ["La", "8b", 0.1821, 0.4036, 0.1065], ["In", "4a", 0, 0.2958, 0.6412], ["Te", "4a", 0, 0.2768, 0.2763], ["Te", "4a", 0, 0.4641, 0.7958], ["Te", "8b", 0.1628, 0.0369, 0.3014], ["Te", "8b", 0.1744, 0.2316, 0.8321]], "relaxed_in": "r²SCAN+rVV10", "starting_structure": "a calculated one from the Alexandria database", "slab": {"atoms": 60, "thickness_A": 23.2, "surface_cell": {"a": 7.56, "b": 12.54, "gamma": 90.0}}}, "values": {"surface_energy_J_per_m2": 0.74, "ionisation_energy_eV": 5.51, "electron_affinity_eV": 4.31, "ionisation_energy_hse06_eV": 5.65, "electron_affinity_hse06_eV": 4.11, "gap_at_face_eV": 1.2, "tensile_surface_stress_averaged_over_directions_N_per_m": 0.8, "outer_atoms_move_out_from_slab_middle_A": {"Te": -0.07}}, "ground_state": {"method": "r²SCAN+rVV10", "program": "dft", "energy_above_hull_meV_per_atom": 40, "magnetic_order": "none"}, "notes_on_the_results": {"notes": ["Relaxing forms new Te–Te bonds of 2.81 Å.", "It moves Te atoms by up to 1.0 Å, so the values are of a face that has rearranged, and may no longer end as it was cut.", "The values leave out spin–orbit coupling, which takes the crystal's gap from 1.20 to 1.04 eV, and can move both band edges.", "The remaining notes are on the crystal's structure and ground state.", "The ground state's band edges weren't searched for again with spin–orbit coupling, so its gap with that may be too wide."]}, "run_times": {"this_property": ["The learned potential PET-OMat, first guess at the structure, which DFT may not use (20 atoms): 10 s on 4 vCPUs (AMD EPYC).", "The learned potential PET-OMat, screening and relaxations of candidate slabs, 4 runs (at most 128 atoms): from 98 s (1 face) to 10 min (13 faces) on 16 vCPUs, summing to 16 min.", "r²SCAN+rVV10 relaxation in a fixed cell, 2 runs (40 atoms, 6 k-points, cell with vacuum): 2.5 min (5 steps) and 3.1 min (6 steps) on 4 vCPUs (Intel Xeon 6975P-C).", "r²SCAN+rVV10 relaxation in a fixed cell, 6 runs (cell with vacuum): from 29 s (40 atoms, 6 k-points, 5 steps) to 3.3 min (60 atoms, 9 k-points, 5 steps) on 16 vCPUs, summing to 9.0 min.", "r²SCAN+rVV10 single point, 8 runs: from 23 s (20 atoms, 3×3×3 k-mesh) to 3.0 min (40 atoms, 9 k-points, cell with vacuum) on 4 vCPUs (Intel Xeon), summing to 13 min.", "r²SCAN+rVV10 single point, 19 runs: from 12 s (40 atoms, 4 k-points, cell with vacuum) to 9.4 min (120 atoms, 4 k-points, cell with vacuum) on 16 vCPUs, summing to 48 min.", "r²SCAN+rVV10 single point, 3 runs (cell with vacuum): from 7.7 min (120 atoms, 15 k-points) to 25 min (200 atoms, 9 k-points) on 32 vCPUs (Intel Xeon), summing to 45 min.", "r²SCAN+rVV10 single point with band energies, 5 runs: from 24 s (20 atoms, 36 k-points, bands at 1 k-point) to 5.3 min (60 atoms, 9 k-points, bands at 14 k-points, cell with vacuum) on 16 vCPUs, summing to 13 min.", "r²SCAN+rVV10 single point with band energies (20 atoms, 3×3×3 k-mesh, bands at 1 k-point): 79 s on 4 vCPUs (Intel Xeon).", "HSE06 single point with band energies (20 atoms, 16 k-points, bands at 5 k-points): 45 s on 32 vCPUs (AMD EPYC).", "HSE06 single point, 4 runs (40 atoms, cell with vacuum): from 92 s (2 k-points) to 2.8 min (6 k-points) on 16 vCPUs, summing to 8.2 min.", "Together these used 51 vCPU-hours.", "These runs were for 7 cuts of its faces together."]}}